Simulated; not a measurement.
{"formula": "Pt5B2", "space_group": "C2/c", "property": "relaxed structure and formation energy", "method": {"name": "r²SCAN", "program": "our DFT code", "known_error": "On alloys and other crystals with few anions or none in our tests, it missed measured formation enthalpies by 0.05 eV per atom and volumes by 1.5% on average. Its competing phases and elements may have used any of our builds. Put on one zero, their energies agreed within 0.13 meV per atom in nine of ten, but about one magnetic run in fifty ended in another state."}, "notes": ["A learned potential took the relaxation's first steps, and DFT finished it. No distortion of lower symmetry was looked for, except any that an order of spins or orbitals brings, so the crystal may be unstable against one.", "The values with spin–orbit coupling rest on a further run, with no atom moved. All the others leave it out. In our tests on six compounds, our DFT code and VASP differed by 0.01 eV per atom on average in the coupling's effect on the formation energy.", "The hull is built from a list of measured and predicted phases of these elements, in the same method. Most of those were relaxed by a learned potential and then loosely by DFT, which in a few left the potential's cell as it was.", "In our tests the cohesive energies of 22 transition metals missed by 0.4 eV per atom on average, and a compound carries its elements' errors in proportion.", "The states at the Fermi level are averaged over about 0.1 eV.", "A label such as Pt1 counts that element's sites, in the structure's order.", "The formation energy is relative to fcc Pt and α-rhombohedral B."], "structure": {"cell": {"a": 12.976, "b": 5.129, "c": 5.482, "beta": 95.93}, "sites": [["Pt", "4e", 0, 0.0593, 0.25], ["Pt", "8f", 0.0959, 0.4182, 0.9209], ["Pt", "8f", 0.2125, 0.0444, 0.3204], ["B", "8f", 0.1128, 0.2026, 0.5744]], "relaxed_in": "r²SCAN", "before_relaxation": {"source": "a calculated one from the Alexandria database", "space_group": "C2/c", "cell": {"a": 13.072, "b": 5.162, "c": 5.527, "beta": 96.06}, "sites": [["Pt", "4e", 0, 0.0622, 0.25], ["Pt", "8f", 0.0955, 0.417, 0.9187], ["Pt", "8f", 0.2129, 0.0431, 0.3209], ["B", "8f", 0.1123, 0.2021, 0.5739]]}}, "values": {"formation_energy_eV_per_atom": -0.187, "energy_above_hull_meV_per_atom": 72, "cohesive_energy_eV_per_atom": 6.01, "band_gap_eV": 0.0, "states_at_fermi_level_per_eV_per_atom": 0.31, "unenhanced_sommerfeld_coefficient_mJ_per_K2_per_mol_of_atoms": 0.73, "density_g_per_cm3": 18.25, "volume_Å3_per_atom": 12.96, "magnetic_order": "none", "formation_energy_with_spin_orbit_eV_per_atom": -0.152, "band_gap_with_spin_orbit_eV": 0.0, "states_at_fermi_level_with_spin_orbit_per_eV_per_atom": 0.33, "dimensions_of_bonding": 3, "is_polar": false, "nearest_neighbours_Å": {"Pt–B": 2.12}, "neighbours": {"Pt1": "4 B (2 at 2.27 and 2 at 2.30 Å) and 8 Pt at 2.75 to 2.94 Å", "Pt2": "2 B at 2.12 and 2.23 Å (141° apart) and 9 Pt at 2.81 to 2.96 Å [1 more B at 2.93 Å]", "Pt3": "3 B (1 at 2.16, 1 at 2.18 and 1 at 2.62 Å, the nearest two 105° apart) and 9 Pt at 2.75 to 2.98 Å", "B": "7 Pt (6 at 2.12 to 2.30 and 1 at 2.62 Å)"}, "lowest_mixture_of_other_formulas": [{"formula": "Pt3B", "space_group": "P222_1", "share_of_atoms": 0.571, "formation_energy_eV_per_atom": -0.238, "structure_is_by_analogy": true}, {"formula": "Pt2B", "space_group": "Pnnm", "share_of_atoms": 0.429, "formation_energy_eV_per_atom": -0.285, "structure_is_by_analogy": true}], "energy_above_that_mixture_meV_per_atom": 72}, "notes_on_the_results": {"notes": ["Another structure of this formula, one from Alexandria in space group C2/c too but with its atoms arranged differently, lies 34 meV per atom below the crystal. That structure has a formation energy of −0.221 eV per atom and 13.4 Å³ per atom, and is listed with 14 atoms in its primitive cell. On its own mesh of k-points, that structure's gap is zero in r²SCAN.", "No lower state came from starting with parallel spins."]}, "run_times": {"relaxation_and_ground_state": ["The learned potential PET-MAD, first guess at the structure, which DFT may not use (14 atoms): 10 s on 4 vCPUs (AMD EPYC).", "Our DFT code, r²SCAN single point, 2 runs (14 atoms): 13 s (192 k-points, light settings) and 19 s (50 k-points, spin-polarised) on 4 vCPUs (AMD EPYC).", "Our DFT code, r²SCAN single point, 3 runs (14 atoms): from 10 s to 15 s (both of those: 192 k-points, spin-polarised, light settings) on 16 vCPUs (AMD EPYC), summing to 39 s.", "Our DFT code, r²SCAN relaxation (14 atoms, 216 k-points, 7 steps): 18 s on 16 vCPUs (AMD EPYC).", "Our DFT code, r²SCAN single point with band energies (14 atoms, 240 k-points, bands at 356 k-points): 25 s on 16 vCPUs (AMD EPYC).", "Our DFT code, r²SCAN single point with density of states (14 atoms, 120 k-points, 960-point k-mesh for the density of states): 16 s on 16 vCPUs (AMD EPYC).", "Our DFT code, r²SCAN+SOC single point with density of states (14 atoms, 120 k-points, 960-point k-mesh for the density of states): 60 s on 16 vCPUs (AMD EPYC).", "Together these used 45 vCPU-minutes."]}}